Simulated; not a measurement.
{"formula": "Ni2MnSnO6", "space_group": "R3", "property": "orbital make-up of the electronic states", "method": {"name": "r²SCAN+U (U = 2.4 eV on Ni and 1.7 eV on Mn), with Löwdin's projections of the states", "program": "our DFT code", "known_error": "In our tests on eleven compounds of Cr to Ni, VASP's U, which acts on other orbitals than our DFT code's, gave the d states 1 to 9 points more of the valence edge, in one made the lowest empty state another band's, and moved the d states' centre up by up to 0.4 eV and the anion's p down by up to 0.6 in the five where those were compared, while another choice of orbitals often changes a share by 10 to 60% of itself."}, "notes": ["Our DFT code projects the states on free atoms' orbitals, made orthogonal by Löwdin's method, and our own script averages over energy, so counts and shares are approximate.", "A shell's centre is the mean energy of the middle 80% of its filled states, over all its element's atoms, and its marks are the means around their 10% and 90% points. Its count includes its share of the bonds, so a formally empty shell has one too.", "What a shell has below the lowest energy that is counted, as in the 2s bands of N, O and F, is left out, so its count can be short.", "Energies are from the valence-band top, and states are counted down to −12 eV, or −17 for Sn 5s. A shell may have gaps between its marks, so its centre is a mean and needn't be a level. Weight in a distant band can pull a mark far out, and the centre too.", "The U lowers the filled states of the shell that it acts on and raises the empty ones, so these figures depend on its size.", "The shares of the highest filled and the lowest empty state are means over any states that are degenerate with them. Those within 0.3 eV can differ, since a flatter band nearby can outweigh that state.", "The rest of the states lies in shells that aren't named, such as most elements' outer s, or in no orbital, as between the atoms. Most metals' empty p shells aren't projected on, so their neighbours' counts and shares take in part of that weight.", "These states are calculated without spin–orbit coupling, which would split Sn 5p.", "The remaining notes are on the crystal's structure and ground state.", "In our tests on oxides, the gap in r²SCAN with a U missed measured ones by 0.5 eV on average, and was about as often too wide as too narrow.", "r²SCAN+U can choose the wrong magnetic order, or give one to a crystal that really has none."], "values": {"filled_shells": {"Ni 3d": {"electrons_per_atom": 8.2, "centre_eV": -2.54, "lower_mark_eV": -5.3, "upper_mark_eV": -0.8}, "Mn 3d": {"electrons_per_atom": 4.8, "centre_eV": -4.27, "lower_mark_eV": -6.3, "upper_mark_eV": -1.8}, "Sn 5s": {"electrons_per_atom": 0.6, "centre_eV": -7.12, "lower_mark_eV": -7.8, "upper_mark_eV": -2.8}, "Sn 5p": {"electrons_per_atom": 0.9, "centre_eV": -4.92, "lower_mark_eV": -6.3, "upper_mark_eV": -2.1}, "O 2p": {"electrons_per_atom": 5.1, "centre_eV": -3.25, "lower_mark_eV": -6.1, "upper_mark_eV": -0.8}}, "shares_within_0.3_eV_of_the_valence_band_top_percent": {"O 2p": 62, "Ni 3d": 33, "Mn 3d": 2, "the rest": 2}, "shares_within_0.3_eV_of_the_conduction_band_bottom_percent": {"Mn 3d": 47, "O 2p": 37, "Ni 3d": 4, "Sn 5s": 3, "Sn 5p": 2, "the rest": 8}, "shares_of_the_highest_filled_state_percent": {"O 2p": 63, "Ni 3d": 32, "Mn 3d": 3, "the rest": 2}, "shares_of_the_lowest_empty_state_percent": {"Mn 3d": 44, "O 2p": 36, "Ni 3d": 6, "Sn 5s": 5, "Sn 5p": 1, "the rest": 8}, "other_spins_edge_below_the_valence_band_top_eV": 0.1, "other_spins_edge_above_the_conduction_band_bottom_eV": 0.98, "top_and_bottom_have_opposite_spins": false}, "structure": {"cell": {"a": 5.086, "c": 13.675}, "sites": [["Ni", "3a", 0, 0, 0], ["Ni", "3a", 0, 0, 0.4973], ["Mn", "3a", 0, 0, 0.699], ["Sn", "3a", 0, 0, 0.204], ["O", "9b", 0.0331, 0.6931, 0.7674], ["O", "9b", 0.0436, 0.3721, 0.2722]], "relaxed_in": "r²SCAN+U (U = 2.4 eV on Ni and 1.7 eV on Mn)", "starting_structure": "a calculated one from the Alexandria database"}, "ground_state": {"method": "r²SCAN+U", "program": "our DFT code", "energy_above_hull_meV_per_atom": 64, "magnetic_order": "ferrimagnetic"}, "run_times": {"this_property": ["Our DFT code, r²SCAN+U single point with density of states (10 atoms, 6×6×6 k-mesh, 13×13×13 k-mesh for the density of states, spin-polarised): 50 s on 16 vCPUs (AMD EPYC)."]}}